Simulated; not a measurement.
{"formula": "MgNi9Sb2", "space_group": "P4/mmm", "property": "electric field gradients and quadrupole couplings", "method": {"name": "r²SCAN", "program": "our DFT code", "known_error": "In our tests on 74 crystals, none a known magnet or with a U, 83 quadrupole couplings lay typically 10% from the measured ones, but small ones can be far off, and in four salts with nearly degenerate d orbitals Fe's Mössbauer splittings were mostly 1.6 to 3 times too large."}, "notes": ["The gradients are for atoms at rest. Vzz is the tensor's principal value of largest size. A coupling is the size of eQVzz/h, for the isotope's tabulated quadrupole moment Q (Stone, IAEA, INDC(NDS)-0833, 2021). A site's number counts its element's sites in the structure's order.", "Spin–orbit coupling is left out, which can move the gradients at and beside Sb. In our tests it moved some heavy elements' by next to nothing, and Bi's in Bi₂Se₃ by over half.", "The gradient at Ni1, Ni2, Ni3 and Ni4 is less sure than the known error says. In our repeats of gradients over 0.3 × 10²¹ V/m² that passed our other checks, our DFT code's and VASP's sizes differed by over a quarter at 17 of 48 sites of Ni and 12 of 44 of Ir, against 4% of all others.", "The gradients are those of the magnetic state, whose order, uneven filling of the orbitals or slight distortion can give a site a gradient or an asymmetry that the structure's symmetry forbids. Where it makes a site's atoms differ, the largest is given. An NQR line leaves out the hyperfine field of that order, which would split it.", "The remaining notes are on the crystal's structure and ground state.", "r²SCAN can give a metal moments that are too large, or that the real one lacks, and can choose the wrong order."], "caution": "Some of these results are doubtful; see the notes after them.", "values": {"sites": {"Mg": {"Vzz_1e21_V_per_m2": 0.24, "asymmetry": 0.0, "isotope": "25Mg", "quadrupole_coupling_size_MHz": 1.17, "highest_NQR_line_MHz": 0.35}, "Ni1": {"Vzz_1e21_V_per_m2": 0.38, "asymmetry": 0.0, "isotope": "61Ni", "quadrupole_coupling_size_MHz": 1.48, "highest_NQR_line_MHz": 0.739}, "Ni2": {"Vzz_1e21_V_per_m2": -5.16, "asymmetry": 0.22, "isotope": "61Ni", "quadrupole_coupling_size_MHz": 20.2, "highest_NQR_line_MHz": 10.2}, "Ni3": {"Vzz_1e21_V_per_m2": -4.98, "asymmetry": 0.0, "isotope": "61Ni", "quadrupole_coupling_size_MHz": 19.5, "highest_NQR_line_MHz": 9.75}, "Ni4": {"Vzz_1e21_V_per_m2": -2.62, "asymmetry": 0.53, "isotope": "61Ni", "quadrupole_coupling_size_MHz": 10.3, "highest_NQR_line_MHz": 5.36}, "Sb": {"Vzz_1e21_V_per_m2": 2.13, "asymmetry": 0.0, "Vzz_axis": "along c", "isotope": "121Sb", "quadrupole_coupling_size_MHz": 27.9, "highest_NQR_line_MHz": 8.38}}}, "structure": {"cell": {"a": 3.673, "c": 10.923}, "sites": [["Mg", "1a", 0, 0, 0], ["Ni", "1c", 0.5, 0.5, 0], ["Ni", "2e", 0, 0.5, 0.5], ["Ni", "2h", 0.5, 0.5, 0.3355], ["Ni", "4i", 0, 0.5, 0.1629], ["Sb", "2g", 0, 0, 0.3272]], "relaxed_in": "r²SCAN", "starting_structure": "a calculated one from the Alexandria database"}, "ground_state": {"method": "r²SCAN", "program": "our DFT code", "energy_above_hull_meV_per_atom": 59, "magnetic_order": "ferromagnetic"}, "notes_on_the_results": {"notes": ["By Löwdin's projections, Sb's p orbital along the axis of Vzz holds 1.20 electrons, and the two across it 1.21 each on average. These counts move charge from anions to cations, so they compare only between sites with like neighbours, and to about 0.03 electron. In our tests an imbalance of under 0.2 electron followed the gradient poorly.", "At Mg, Ni1, Ni2, Ni3 and Ni4, a coarser mesh of k-points may change the gradient by up to a quarter, or by 0.04 × 10²¹ V/m² where it is small."]}, "run_times": {"this_property": ["Our DFT code, r²SCAN single point with electric field gradients, 2 runs (12 atoms, spin-polarised): 46 s (588 k-points) and 2.1 min (1,152 k-points) on 16 vCPUs (AMD EPYC).", "Our DFT code, r²SCAN single point (12 atoms, 588 k-points, spin-polarised): 64 s on 16 vCPUs (AMD EPYC).", "Together these used 63 vCPU-minutes."]}}